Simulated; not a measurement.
{"title": "AsH₂C(CH₃)₃(g) → AsHC(CH₃)₃* + H*, at the two atoms of one dimer (bare Si and bare Si) on otherwise H-covered Si(001)-2×1", "sort": "dissociative adsorption", "process": "epitaxy on Si from the vapour, or its doping, pretreatment or contamination", "equation": "AsH₂C(CH₃)₃(g) → AsHC(CH₃)₃* + H*", "surface": "H-covered Si(001)-2×1: rows of dimers, eight to a cell. Each dangling bond bears H, except at the reacting site. The site is the two atoms of one dimer (Si and Si), which are bare. What it costs to uncover a site isn't counted. In the equation, * marks a group on the surface.", "molecules": ["tert-butylarsine"], "series": [{"series": "dissociative adsorption, as the reaction changes (crystal: Si; face: (001)-2×1; cover of the other sites: H; at the two atoms of one dimer (bare Si and bare Si))", "what_changes": "the reaction", "here": "AsH₂C(CH₃)₃(g) → AsHC(CH₃)₃* + H*"}, {"series": "dissociative adsorption, as the cover of the other sites changes (reaction: AsH₂C(CH₃)₃(g) → AsHC(CH₃)₃* + H*; crystal: Si; face: (001)-2×1; at the two atoms of one dimer (bare Si and bare Si))", "what_changes": "the cover of the other sites", "here": "H"}, {"series": "dissociative adsorption, as the crystal changes (reaction: AsH₂C(CH₃)₃(g) → AsHC(CH₃)₃* + H*; face: (001)-2×1; cover of the other sites: H; site: the two atoms of one dimer)", "what_changes": "the crystal", "here": "Si, at the two atoms of one dimer (bare Si and bare Si)"}, {"series": "dissociative adsorption, as the face changes (reaction: AsH₂C(CH₃)₃(g) → AsHC(CH₃)₃* + H*; crystal: Si; cover of the other sites: H)", "what_changes": "the face", "here": "(001)-2×1, at the two atoms of one dimer (bare Si and bare Si)"}, {"series": "dissociative adsorption, as the site changes (reaction: AsH₂C(CH₃)₃(g) → AsHC(CH₃)₃* + H*; crystal: Si; face: (001)-2×1; cover of the other sites: H)", "what_changes": "the site", "here": "at the two atoms of one dimer (bare Si and bare Si)"}, {"series": "dissociative adsorption, as the site's atoms change (reaction: AsH₂C(CH₃)₃(g) → AsHC(CH₃)₃* + H*; crystal: Si; face: (001)-2×1; cover of the other sites: H; site: the two atoms of one dimer)", "what_changes": "the site's atoms", "here": "at the two atoms of one dimer (bare Si and bare Si)"}], "method": {"slab": "The slab has 7 atomic layers, and was built at the bulk's r²SCAN+rVV10 lattice constants. Its lowest two layers are held, as is the underside's ending of H. The top's reconstruction and cover were chosen, and weren't tested against others. For this record DFT relaxed all but the 64 held atoms of the slab's 158 (Si₁₁₂H₄₆), in a periodic cell of 15.37 by 15.37 Å at 90° (2.36 nm²) that is 27.5 Å high.", "dft": "Plane-wave PAW DFT in our DFT code, with a cutoff of 510 eV (around which the plane waves fade out), the single k-point (0.25, 0.25), Gaussian smearing of 0.02 eV and a dipole correction. Each gas is one molecule in a box, at the same cutoff. Structures were converged on r²SCAN+rVV10's own forces, to 0.03 eV/Å unless a doubt says otherwise, by our optimiser, in which a learned potential only chooses the next point. Each energy is then a single point with a search for lower electronic states, magnetic ones included. The values in HSE06-D3(BJ), rev-vdW-DF2 and RPBE are such single points on r²SCAN+rVV10's structures, and not those methods' own minima or saddles. RPBE has no dispersion term, so can put a state that dispersion binds, as it does a large adsorbed molecule, far too high.", "search": "Paths were searched with the potential PET-MAD (PET-MAD-S 1.6, learned from r²SCAN without spin), with D3(BJ) added. From 2 choices of reacting atoms it relaxed 112 poses with the bonds half made, tried to climb from 16 of them to saddles, and drove the bonds from 10 other starts, and found 12 paths, repeats included. 3 of the lowest paths were then tried in DFT. The record gives one that runs downhill from the gas if there is one, and otherwise the lowest, preferring those without side reactions. Each saddle has a negative curvature in DFT, and was followed down on both sides. A lower path, or another reaction altogether, may exist. Any barrier between the gas and the path's start wasn't searched for in DFT.", "clusters": "A value “on a cluster” is the slab's in HSE06-D3(BJ), plus the named method's less HSE06-D3(BJ)'s on C4H23AsSi9, which is cut from each structure around the reacting atoms, with H on its 12 cut bonds. A gas is its own cluster. Those runs are our DFT code's, all-electron and scalar-relativistic, with the functionals in x2c-TZVPPall with added diffuse functions, and with no counterpoise correction. Whatever the cluster leaves out, such as most of a molecule's binding by dispersion, stays the hybrid's. As a test of the cut, the change from r²SCAN+rVV10 to HSE06-D3(BJ) in the barrier differs by 0.00 eV between cluster and slab, or 0% of that value.", "zero_point_terms": "They are harmonic, from the vibrations of 10 atoms at and around the reacting bonds, with all the others held. Each is for r²SCAN+rVV10's own states, and needn't suit a method whose value is between others. None is given for a value whose free molecule isn't wholly among those atoms.", "warnings": "The optimiser's points go through the program's interface for dynamics, which can warn of a trajectory's energy whenever the search jumps to an unrelated structure. A real change of electronic state at a given structure shows against its single point, and is then listed as a doubt."}, "known_errors": ["This sort of step missed our check against measurements. Against 3 measured activation energies of hydrides' and HCl's sticking on Si(001) and Ge(001), with zero-point terms added and the lowest of our mechanisms for each, r²SCAN+rVV10 was off by 0.33 eV on average (98% of their mean size), and too low in each. On the same structures the error was 0.26 eV (77%) in HSE06-D3(BJ), 0.21 eV (62%) in rev-vdW-DF2, 0.19 eV (57%) in RPBE. An apparent activation energy of sticking is only a rough measure of the saddle's energy from the gas.", "In 94 random steps of this kind, a second search with two to four times the tries found a path more than 0.1 eV lower, or one with no barrier, in 6, where barriers averaged 1.0 eV. Six slower ones hadn't ended, and neither search can find a mechanism that wasn't among its routes.", "On our structures, mostly of non-metals, VASP's single points repeated 133 of r²SCAN+rVV10's barriers to 0.008 eV on average (1% of their mean size), and 159 reaction energies to 0.012 eV (1%). A finer k-mesh moved such values by under 0.01 eV on average (under 1%), and by 0.17 eV at most.", "Energies are electronic ones, extrapolated to no smearing, with no zero-point, thermal or entropy terms and no spin–orbit coupling. They hold for this slab and coverage, and the slab's size wasn't varied for this case."], "reacting_bonds": {"site_and_mechanism": "AsHC(CH₃)₃ goes to a surface Si atom and H to the other", "bonds_to_form": ["As159–Si11", "H173–Si12"], "bonds_to_break": ["As159–H173"]}, "outcome": "One saddle was found on the path.", "values": [{"quantity": "barrier", "definition": "The energy of the saddle less that of the path's start.", "eV": {"r²SCAN+rVV10": 0.43, "HSE06-D3(BJ)": 0.49, "rev-vdW-DF2": 0.4, "RPBE": 0.33, "ωB97M-V on a cluster": 0.71}, "agreement": "The slab's 3 methods with dispersion span 0.09 eV, or 21% of r²SCAN+rVV10's value.", "zero_point_term_to_add_eV": {"r²SCAN+rVV10": -0.07}}, {"quantity": "saddle's energy from the gas", "definition": "The energy of the saddle less that of the reactants apart. It's negative where the saddle lies below the gas's level.", "eV": {"r²SCAN+rVV10": -0.85, "HSE06-D3(BJ)": -1.02, "rev-vdW-DF2": -0.74, "RPBE": 0.02, "ωB97M-V on a cluster": -0.64}, "agreement": "The slab's 3 methods with dispersion agree on the sign, and span 0.28 eV, or 33% of r²SCAN+rVV10's value."}, {"quantity": "reverse barrier", "definition": "The energy of the saddle less that of the path's end.", "eV": {"r²SCAN+rVV10": 1.9, "HSE06-D3(BJ)": 1.86, "rev-vdW-DF2": 1.78, "RPBE": 1.64, "ωB97M-V on a cluster": 2.2}, "agreement": "The slab's 3 methods with dispersion span 0.12 eV, or 6% of r²SCAN+rVV10's value.", "zero_point_term_to_add_eV": {"r²SCAN+rVV10": -0.06}}, {"quantity": "adsorption energy", "definition": "The energy of the path's start less that of the reactants apart. It's negative where the gas binds. In that state Si11–As159 formed already, though none of the step's bonds has parted. Only places near the reacting sites were searched.", "eV": {"r²SCAN+rVV10": -1.28, "HSE06-D3(BJ)": -1.51, "rev-vdW-DF2": -1.13, "RPBE": -0.32, "ωB97M-V on a cluster": -1.35}, "agreement": "The slab's 3 methods with dispersion agree on the sign, and span 0.38 eV, or 30% of r²SCAN+rVV10's value. RPBE, without dispersion, has the same sign as r²SCAN+rVV10."}, {"quantity": "reaction energy", "definition": "The energy of the path's end less that of the reactants apart. It's negative where the step releases energy. The product is the minimum in which this path ends, and may not be the lowest.", "eV": {"r²SCAN+rVV10": -2.75, "HSE06-D3(BJ)": -2.88, "rev-vdW-DF2": -2.52, "RPBE": -1.62, "ωB97M-V on a cluster": -2.84}, "agreement": "The slab's 3 methods with dispersion agree on the sign, and span 0.36 eV, or 13% of r²SCAN+rVV10's value. RPBE, without dispersion, has the same sign as r²SCAN+rVV10."}], "rate_constants": {"about": "log₁₀ of rates in s⁻¹ over one saddle at one site, by harmonic transition-state theory. Each takes its method's energies, and r²SCAN+rVV10's quantum vibrations of the atoms that the zero-point terms cover, with those under 50 cm⁻¹ raised to that. The spread is that of the methods with dispersion. It isn't the whole error, since tunnelling, other paths, anharmonic motion and the other atoms' entropy are left out. None is given where a barrier is too low for the theory, or from a molecule that the method binds by under 3kT. They haven't been checked against measurements, and aren't rates of growth or etching.", "tables": [{"of": "From the path's start over the saddle. The molecule can desorb instead, so this doesn't rank gases by how readily they react.", "rates": [{"celsius": 400, "log10_per_second": {"r²SCAN+rVV10": 10.1, "HSE06-D3(BJ)": 9.6, "rev-vdW-DF2": 10.3, "RPBE": 10.8, "ωB97M-V on a cluster": 8.0}, "spread_in_decades": 2.3}, {"celsius": 600, "log10_per_second": {"r²SCAN+rVV10": 10.8, "HSE06-D3(BJ)": 10.4, "rev-vdW-DF2": 11.0, "RPBE": 11.3, "ωB97M-V on a cluster": 9.1}, "spread_in_decades": 1.9}, {"celsius": 800, "log10_per_second": {"r²SCAN+rVV10": 11.2, "HSE06-D3(BJ)": 10.9, "rev-vdW-DF2": 11.3, "RPBE": 11.6, "ωB97M-V on a cluster": 9.9}, "spread_in_decades": 1.4}, {"celsius": 1000, "log10_per_second": {"r²SCAN+rVV10": 11.5, "HSE06-D3(BJ)": 11.2, "rev-vdW-DF2": 11.6, "RPBE": null, "ωB97M-V on a cluster": 10.4}, "spread_in_decades": 1.2}]}, {"of": "Backwards from the path's end over the saddle.", "rates": [{"celsius": 400, "log10_per_second": {"r²SCAN+rVV10": -0.7, "HSE06-D3(BJ)": -0.4, "rev-vdW-DF2": 0.1, "RPBE": 1.2, "ωB97M-V on a cluster": -3.0}, "spread_in_decades": 3.1}, {"celsius": 600, "log10_per_second": {"r²SCAN+rVV10": 2.5, "HSE06-D3(BJ)": 2.7, "rev-vdW-DF2": 3.1, "RPBE": 4.0, "ωB97M-V on a cluster": 0.7}, "spread_in_decades": 2.4}, {"celsius": 800, "log10_per_second": {"r²SCAN+rVV10": 4.5, "HSE06-D3(BJ)": 4.7, "rev-vdW-DF2": 5.0, "RPBE": 5.7, "ωB97M-V on a cluster": 3.1}, "spread_in_decades": 1.9}, {"celsius": 1000, "log10_per_second": {"r²SCAN+rVV10": 5.9, "HSE06-D3(BJ)": 6.0, "rev-vdW-DF2": 6.3, "RPBE": 6.9, "ωB97M-V on a cluster": 4.7}, "spread_in_decades": 1.6}]}]}, "notes": ["HSE06-D3(BJ)'s values, and those on a cluster that build on them, are less sure, since the program warned of the surface before the step (dispersion reference change)."], "states": {"about": "All of these are r²SCAN+rVV10's, unless a key names another method. An atom's number is its place in the cell, and a bonded neighbour is any atom within about 1.3 times the sum of the covalent radii, which at a saddle can be a mere contact. Energies count from the surface before the step, with any arriving gas far away. An imaginary wavenumber is from DFT's curvature along a direction that the optimiser's model gave, so its size is a lower limit. Stiff vibrations are the harmonic ones above 1300 cm⁻¹, of the atoms around the reacting bonds alone. Bader's charges are left out where their basins were doubtful, and on a slab with covalent bonds between like atoms, where their signs can mislead. Löwdin's are on another scale, and are too positive by the electrons that their orbitals miss, as their mean shows. A slab's gap and edges are those of the whole thin slab at its k-points, surface states and underside included, so they aren't the material's own. Those points omit Γ, so they can overstate even the slab's gap, and serve only to compare states. Where a molecule has no bound empty level, its LUMO is a state of its box. The dipole is the whole cell's, and is positive where its positive end is on top.", "in_order": [{"state": "the surface before the step", "is": "a minimum", "bonded_neighbours_Å": {"Si11": "Si12 2.30, Si23 2.38, Si27 2.38", "Si12": "Si11 2.30, Si28 2.33, Si24 2.33"}, "loewdin_charges_e": {"Si11": -0.14, "Si12": 0.22, "mean of all atoms": 0.04}, "gap_eV": {"r²SCAN+rVV10": 1.17, "HSE06-D3(BJ)": 1.56}, "band_edges_from_the_vacuum_eV": {"r²SCAN+rVV10": {"highest_filled": -5.15, "lowest_empty": -3.97}, "HSE06-D3(BJ)": {"highest_filled": -5.33, "lowest_empty": -3.77}}, "dipole_e_Å": 0.14}, {"state": "the arriving gas", "is": "a molecule of AsC₄H₁₁", "lengths_Å": {"As159–H173": 1.52}, "stiff_vibrations_per_cm": [2159, 2173], "bonded_neighbours_Å": {"As159": "H174 1.52, H173 1.52, C160 2.01", "H173": "As159 1.52"}, "loewdin_charges_e": {"As159": 0.2, "H173": 0.0, "mean of all atoms": 0.03}, "homo_lumo_gap_eV": {"r²SCAN+rVV10": 5.76, "HSE06-D3(BJ)": 5.99}}, {"state": "the path's start", "is": "a minimum", "energy_eV": -1.28, "lengths_Å": {"As159–Si11": 2.41, "H173–Si12": 3.49, "As159–H173": 1.5}, "stiff_vibrations_per_cm": [2236, 2258], "bonded_neighbours_Å": {"Si11": "Si23 2.36, Si27 2.36, Si12 2.41, As159 2.41", "Si12": "Si28 2.38, Si24 2.38, Si11 2.41", "As159": "H174 1.50, H173 1.50, C160 1.99, Si11 2.41", "H173": "As159 1.50"}, "loewdin_charges_e": {"Si11": 0.12, "Si12": -0.26, "As159": 0.53, "H173": 0.04, "mean of all atoms": 0.04}, "gap_eV": {"r²SCAN+rVV10": 1.56, "HSE06-D3(BJ)": 1.97}, "dipole_e_Å": 0.94}, {"state": "the saddle", "is": "a saddle", "energy_eV": -0.85, "lengths_Å": {"As159–Si11": 2.39, "H173–Si12": 2.26, "As159–H173": 1.62}, "angles_deg": {"H173–As159–Si11": 87, "As159–H173–Si12": 110}, "imaginary_wavenumber_per_cm": 716, "stiff_vibrations_per_cm": [1597, 2219], "bonded_neighbours_Å": {"Si11": "Si23 2.34, Si27 2.35, Si12 2.41, As159 2.39", "Si12": "Si28 2.37, Si24 2.38, Si11 2.41", "As159": "H174 1.51, H173 1.62, C160 2.04, Si11 2.39", "H173": "As159 1.62"}, "loewdin_charges_e": {"Si11": 0.09, "Si12": -0.19, "As159": 0.39, "H173": 0.06, "mean of all atoms": 0.04}, "gap_eV": {"r²SCAN+rVV10": 1.59, "HSE06-D3(BJ)": 1.97}, "dipole_e_Å": 0.83}, {"state": "the path's end", "is": "a minimum", "energy_eV": -2.75, "lengths_Å": {"As159–Si11": 2.38, "H173–Si12": 1.49, "As159–H173": 3.23}, "stiff_vibrations_per_cm": [2134, 2150], "bonded_neighbours_Å": {"Si11": "Si27 2.37, Si23 2.37, Si12 2.40, As159 2.38", "Si12": "H173 1.49, Si24 2.34, Si28 2.34, Si11 2.40", "As159": "H174 1.52, C160 2.01, Si11 2.38", "H173": "Si12 1.49"}, "loewdin_charges_e": {"Si11": 0.08, "Si12": 0.15, "As159": 0.15, "H173": -0.05, "mean of all atoms": 0.04}, "gap_eV": {"r²SCAN+rVV10": 1.97, "HSE06-D3(BJ)": 2.43}, "dipole_e_Å": 0.36}]}, "structures": {"about": "Positions in Å of the reacting groups and the atoms that hold them, with the vacuum along +z. The slab is periodic in its plane, so two bonded atoms may be printed a cell apart. The minima and saddles are r²SCAN+rVV10's.", "the path's start": "Si11 8.69 7.69 14.80; Si12 11.06 7.69 15.24; Si23 7.82 5.75 13.77; Si24 11.42 5.84 13.79; Si27 7.82 9.63 13.77; Si28 11.42 9.53 13.79; As159 8.21 7.74 17.16; C160 6.46 7.78 18.09; C161 5.75 6.49 17.71; H162 4.76 6.46 18.18; H163 5.60 6.40 16.63; H164 6.30 5.61 18.06; C165 6.72 7.85 19.59; H166 5.75 7.86 20.12; H167 7.27 6.98 19.95; H168 7.26 8.75 19.87; C169 5.73 9.02 17.60; H170 4.74 9.07 18.05; H171 6.27 9.94 17.87; H172 5.59 9.01 16.51; H173 8.95 8.91 17.75; H174 8.94 6.61 17.83", "the saddle": "Si11 8.56 7.68 14.80; Si12 10.93 7.70 15.18; Si23 7.80 5.73 13.75; Si24 11.42 5.82 13.80; Si27 7.80 9.64 13.76; Si28 11.41 9.56 13.79; As159 8.44 7.70 17.18; C160 6.74 7.91 18.27; C161 5.93 6.65 18.00; H162 4.96 6.73 18.51; H163 5.73 6.51 16.94; H164 6.44 5.76 18.38; C165 7.12 8.04 19.74; H166 6.20 8.13 20.34; H167 7.66 7.16 20.10; H168 7.72 8.93 19.93; C169 6.03 9.16 17.76; H170 5.08 9.28 18.28; H171 6.62 10.06 17.93; H172 5.81 9.09 16.69; H173 9.98 8.18 17.17; H174 8.79 6.27 17.50", "the path's end": "Si11 8.46 7.70 15.03; Si12 10.87 7.69 14.94; Si23 7.80 5.78 13.81; Si24 11.43 5.75 13.74; Si27 7.81 9.60 13.80; Si28 11.44 9.62 13.75; As159 8.39 7.98 17.39; C160 6.48 7.71 17.96; C161 5.87 6.45 17.37; H162 4.84 6.32 17.73; H163 5.83 6.49 16.28; H164 6.44 5.56 17.65; C165 6.52 7.60 19.49; H166 5.50 7.52 19.87; H167 7.07 6.72 19.82; H168 6.97 8.48 19.94; C169 5.73 8.97 17.54; H170 4.70 8.94 17.92; H171 6.21 9.86 17.94; H172 5.68 9.06 16.46; H173 11.42 7.68 16.32; H174 8.85 6.54 17.63"}, "run_times": ["relaxations with the learned potential PET-MAD and D3(BJ) (158 atoms): 36 s on 8 vCPUs (Intel Xeon).", "search for the step's paths with the learned potential PET-MAD and D3(BJ) (174 atoms): 5,091 s on 16 vCPUs (AMD EPYC).", "r²SCAN+rVV10 relaxation in our DFT code, with the learned potential PET-MAD choosing the steps, 3 runs (158 to 174 atoms): 67 to 157 s each on 16 vCPUs (AMD EPYC).", "r²SCAN+rVV10 single point in our DFT code, with a search for lower electronic states, 6 runs (158 to 174 atoms): 171 to 225 s each on 16 vCPUs (AMD EPYC).", "r²SCAN+rVV10 relaxation of a molecule in our DFT code, with the learned potential PET-MAD choosing the steps (16 atoms): 36 s on 8 vCPUs (AMD EPYC).", "r²SCAN+rVV10 single point of a molecule in our DFT code, with a search for lower electronic states (16 atoms): 24 s on 8 vCPUs (AMD EPYC).", "r²SCAN+rVV10 search for saddles and their ends in our DFT code, with the learned potential PET-MAD choosing the steps (174 atoms): 1,517 s on 16 vCPUs (Intel Xeon).", "rev-vdW-DF2 single point of a molecule in our DFT code, with a search for lower electronic states (16 atoms): 18 s on 8 vCPUs (AMD EPYC).", "RPBE single point of a molecule in our DFT code, with a search for lower electronic states (16 atoms): 15 s on 8 vCPUs (AMD EPYC).", "HSE06-D3(BJ) single point of a molecule in our DFT code, with a search for lower electronic states (16 atoms): 27 s on 8 vCPUs (AMD EPYC).", "rev-vdW-DF2 single point in our DFT code, with a search for lower electronic states (158 atoms): 67 s on 16 vCPUs (AMD EPYC).", "RPBE single point in our DFT code, with a search for lower electronic states (158 atoms): 57 s on 16 vCPUs (AMD EPYC).", "HSE06-D3(BJ) single point in our DFT code, with a search for lower electronic states (158 atoms): 22 s on one H200.", "rev-vdW-DF2 single points on 3 structures in our DFT code, with a search for lower electronic states (174 atoms): 407 s on 16 vCPUs (AMD EPYC).", "RPBE single points on 3 structures in our DFT code, with a search for lower electronic states (174 atoms): 329 s on 16 vCPUs (AMD EPYC).", "HSE06-D3(BJ) single points on 3 structures in our DFT code, with a search for lower electronic states (174 atoms): 74 s on one H200.", "r²SCAN+rVV10 force constants by finite differences in our DFT code, 4 runs (158 to 174 atoms): 352 to 1,147 s each on 16 vCPUs (AMD EPYC).", "r²SCAN+rVV10 force constants by finite differences in our DFT code (16 atoms): 74 s on 8 vCPUs (AMD EPYC).", "single points of a molecule or a capped cluster in HSE06-D3(BJ), ωB97M-V, r²SCAN+rVV10, in a triple-zeta basis, in our DFT code, 5 runs (16 to 37 atoms): 13 to 84 s each on 8 vCPUs (AMD EPYC)."]}